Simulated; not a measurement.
{"formula": "Al11O15N", "space_group": "P1", "property": "point defect", "of": {"defect": "interstitial O"}, "method": {"name": "r²SCAN supercell at one k-point, searched from several starting structures in PBEsol, corrected for its size, and set against HSE06's band edges", "program": "VASP 6.6.1, with our DFT code for the band edges and the permittivity, and pydefect 0.10.1 for the correction"}, "notes": ["Charges from +2 to −2 were calculated, in a supercell of 108 atoms whose images lie 11.1 Å apart. There, at one mean-value k-point, away from Γ, VASP relaxed 17 defect structures with PBEsol, and then, with r²SCAN, the best at each charge that the defect held. A relaxation stops, often at its first step in the second functional, once it is predicted to gain under 4 meV more in the first or 8 meV in the second, and that gain is counted. One that runs out of steps may have up to 50 meV left. The size correction (after Kumagai and Oba) uses a static permittivity of 8.5 to 9.1 by axis.", "But for a few atoms, the crystal's cell is nearly 2 copies of a smaller one. The smaller cell's bands and phonon branches are folded into this one's zone, so a gap may be direct, or a state or mode lie at Γ, only by that folding.", "The remaining notes are on the crystal's structure and ground state.", "The gap in r²SCAN is typically 20 to 30% too narrow, by our tests."], "caution": "Some of these results are doubtful; see the notes after them.", "values": {"host_band_gap_eV": 5.96, "stable_charges": [1, 0, -1, -2], "transition_levels": [{"charges": "+1/0", "above_valence_band_eV": 0.75, "below_conduction_band_eV": 5.21}, {"charges": "0/-1", "above_valence_band_eV": 3.1, "below_conduction_band_eV": 2.86}, {"charges": "-1/-2", "above_valence_band_eV": 4.14, "below_conduction_band_eV": 1.81}], "formation_energy_with_fermi_level_at_valence_band_top_eV": {"+2": 6.08, "+1": 5.73, "0": 6.48, "-1": 9.58, "-2": 13.72}, "formation_energy_with_fermi_level_in_mid_gap_eV": 6.48, "growth_for_these_energies": {"favours_the_defect": "most", "chemical_potentials_from_elements_at_0_K_eV": {"O": -4.03}, "in_equilibrium_with": ["the phases into which the crystal would decompose, in its place", "N₂ gas at 1000 K and 1 bar", "solid AlN from the Materials Project", "solid Al₂O₃ from the Materials Project"]}, "opposite_growth": {"chemical_potentials_from_elements_at_0_K_eV": {"O": -5.51}, "in_equilibrium_with": ["the phases into which the crystal would decompose, in its place", "elemental Al", "solid Al₂O₃ from the Materials Project"], "adds_to_formation_energy_eV": 1.49}, "unpaired_electrons": {"+1": 1, "0": 0, "-1": 1, "-2": 0}, "capture_of_a_carrier": {"charge_before": -1, "captures": "hole", "zero_phonon_line_eV": 3.1, "relaxation_energy_eV": 2.44, "mean_phonon_energy_meV": 37, "huang_rhys_factor": 66.3, "classical_barrier_to_nonradiative_capture_eV": 0.04, "emission_peak_if_radiative_eV": null, "emission_width_at_300_K_eV": null}}, "structure": {"cell": {"a": 5.58, "b": 5.642, "c": 7.872, "alpha": 89.85, "beta": 88.84, "gamma": 89.77}, "sites": [["Al", "1a", 0, 0, 0], ["Al", "1a", 0.0009, 0.4875, 0.0002], ["Al", "1a", 0.0145, 0.2455, 0.6168], ["Al", "1a", 0.0311, 0.7396, 0.3555], ["Al", "1a", 0.2668, 0.2421, 0.2382], ["Al", "1a", 0.2721, 0.7498, 0.7372], ["Al", "1a", 0.5007, 0.745, 0.1191], ["Al", "1a", 0.5196, 0.236, 0.8568], ["Al", "1a", 0.5343, 0.002, 0.4844], ["Al", "1a", 0.5328, 0.4884, 0.4743], ["Al", "1a", 0.7596, 0.7499, 0.738], ["O", "1a", 0.0163, 0.9745, 0.7453], ["O", "1a", 0.0171, 0.5157, 0.7461], ["O", "1a", 0.035, 0.4869, 0.2278], ["O", "1a", 0.0365, 0.9951, 0.2283], ["O", "1a", 0.242, 0.7405, 0.978], ["O", "1a", 0.2484, 0.2436, 0.9927], ["O", "1a", 0.2812, 0.2465, 0.4818], ["O", "1a", 0.283, 0.7342, 0.4968], ["O", "1a", 0.497, 0.4889, 0.245], ["O", "1a", 0.4975, 0.9958, 0.2508], ["O", "1a", 0.5161, 0.5079, 0.7297], ["O", "1a", 0.7531, 0.2488, 0.4987], ["O", "1a", 0.7619, 0.7383, 0.4896], ["O", "1a", 0.7754, 0.7425, 0.9853], ["O", "1a", 0.7877, 0.2458, 0.972], ["N", "1a", 0.5149, 0.9737, 0.727]], "relaxed_in": "r²SCAN", "starting_structure": "a calculated one from the Materials Project"}, "ground_state": {"method": "r²SCAN", "program": "our DFT code", "energy_above_hull_meV_per_atom": 53, "magnetic_order": "none"}, "notes_on_the_results": {"notes": ["Aligned by the mean electrostatic potential, HSE06's valence-band top lies 0.82 eV below r²SCAN's, and its conduction-band bottom 0.07 eV above r²SCAN's, whose gap is 5.06 eV with the supercell's settings. Unless it is said below, a deep level stays put while those edges move, so its depth changes by that edge's shift.", "At a charge of −2, it has 4 Al at 1.77 to 2.05 Å and 1 O at 2.11 Å, and one O atom has moved 0.9 Å away from it. At a charge of −1, with one unpaired electron and 83% of the atoms' spin on two O, it has 3 Al at 1.79 to 2.17 Å and 2 O at 2.01 to 2.17 Å, and one O atom has moved 1.2 Å away from it. At a charge of 0, it has 1 O at 1.48 Å, and one O atom has moved 0.9 Å away from it. At a charge of +1, with one unpaired electron and 73% of the atoms' spin on three O, it has 1 O at 1.39 Å, and one O atom has moved 0.8 Å away from it.", "At a charge of +2 it or the atoms near it can rearrange, but the best such structure that was found misses being stable by 0.35 eV where it comes nearest: it has 2 O at 1.48 Å.", "These energies put the crystal 53 meV per atom above its competing phases of other formulas, so it is taken as level with them, which narrows the chemical potentials' range or fixes them. From its element at 0 K, whatever else that would form, it costs 4.03 eV less.", "At a charge of −1 the defect can capture a hole from the valence-band top, which frees 3.10 eV. The atoms then move, by 2.8 amu^½ Å in mass-weighted distance, and give 2.44 eV to phonons, so the emission peaks at 0.66 eV. Of that relaxation, 0.35 eV is the correction for the cell's size, mostly for the ions' polarisation beyond it. The motion and its forces are only those within the cell. By the forces that set off that motion, the phonons' mean energy is 37 meV, and so the Huang–Rhys factor is 66. That makes the band 0.71 eV wide at half its height in the cold, and 0.90 eV at 300 K. The two states' parabolas cross 0.04 eV up, which is the classical barrier to capture without light. Any error in HSE06's gap passes into these energies. Stiff modes rule the phonons' mean energy, so the Huang–Rhys factor is a lower bound. By these energies so much of what the capture frees goes to phonons that it would hardly give light, so its peak and width are only for information. The hole is taken from its band's edge, though by this method it first traps itself in this crystal, by 1.19 eV, which would lower the zero-phonon line by as much. In our tests in GaN, this method's emission peaks were 0.15 to 0.9 eV too low.", "N₂ and O₂ are taken as no richer than at 1000 K and 1 bar, and all else is at 0 K. No growth is in equilibrium with so unstable a crystal. Its own atoms' chemical potentials are on average 0.05 eV higher than those that are used, and one element's may be many times that, which would shift the formation energies, but not the levels.", "The level (+1/0) lies inside r²SCAN's own valence band, and would leave the gap if it moved with that edge to HSE06's. By this method, the last hole at a charge of +1 is bound hardly more deeply, if at all, than one that traps itself in the perfect crystal, which gains 1.19 eV with its self-interaction avoided. So it may belong or pass to the host, and that charge may not be stable. Each charge's spin was chosen at a k-point that splits degenerate levels, and in PBEsol unless another came close there, so a higher one may be the true one. Only its likeliest places were calculated, so a lower one may have been missed. Only the nearest neighbours are listed, so longer bonds may be left out. HSE06 often makes so wide a gap too narrow, by a few tenths of an eV or, in the widest, by over 2 eV, so levels may lie further from one edge or both than is given, and one just inside the true gap may be missed. The edges' error also passes into the formation energies of charged states, and of those with a shallow or localised carrier."], "on_the_method": {"known_error": "This sort of defect wasn't checked systematically, but donors' levels deeper than 0.1 eV were 0.4 eV from measured ones on average, and anion vacancies' 0.6 eV; formation energies were 0.5 eV off for Schottky and Frenkel pairs, nearly all in halides, and a like calculation of neutral oxygen vacancies was 0.8 eV off."}}, "run_times": {"this_property": ["Our DFT code, r²SCAN single point (27 atoms, 36 k-points): 31 s on 4 vCPUs (Intel Xeon Platinum 8375C).", "Our DFT code, HSE06 single point with band energies (27 atoms, 24 k-points, bands at 1 k-point): 1.7 min on 16 vCPUs (AMD EPYC).", "Our DFT code, r²SCAN single point with band energies (27 atoms, 72 k-points, bands at 4 k-points): 13 s on 16 vCPUs (AMD EPYC).", "Our DFT code, r²SCAN DFPT Γ-point phonons, permittivity and Born charges with their ground state (27 atoms, 36 k-points, further k-points of its own for the field's response): 62 s on 16 vCPUs (AMD EPYC).", "pydefect, finite-size charge corrections, 17 runs: 2 to 4 s each on 4 vCPUs, summing to 38 s.", "Its runs, timed or not, include those on the perfect crystal, and any on an element, but not those behind its hull of competing phases."]}}